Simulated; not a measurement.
{"formula": "NiCu5Ga2", "space_group": "P4/mmm", "property": "orbital make-up of the electronic states", "method": {"name": "r²SCAN, with Löwdin's projections of the states", "program": "our DFT code", "known_error": "In our tests on 61 crystals, our DFT code and VASP agreed within 0.05 eV on a centre and 1 point on a share nine times in ten, but another choice of orbitals often changes a share by 10 to 60% of itself, and typically moves a centre by 0.1 eV, or by 0.3 for an early metal's d and 0.7 for a metal's p."}, "notes": ["Our DFT code projects the states on free atoms' orbitals, made orthogonal by Löwdin's method, and our own script averages over energy, so counts and shares are approximate.", "A shell's centre is the mean energy of the middle 80% of its filled states, over all its element's atoms, and its marks are the means around their 10% and 90% points. Its count includes its share of the bonds, so a formally empty shell has one too.", "Energies are from the Fermi level, and states are counted down to −12 eV, or −17 for Ga 4s and Ga 4p. A shell may have gaps between its marks, so its centre is a mean and needn't be a level. Weight in a distant band can pull a mark far out, and the centre too.", "Densities of states are of both spins, and are converged to about 5%, except beside narrow peaks and in dips. Those at the Fermi level are averaged over about 0.1 eV, so beside a steep edge they take in its tail.", "The rest of the states lies in shells that aren't named, such as most elements' outer s, or in no orbital, as between the atoms. Most metals' empty p shells aren't projected on, so their neighbours' counts and shares take in part of that weight."], "caution": "The crystal's structure or ground state is in some doubt; see the notes after the results.", "values": {"filled_shells": {"Ni 3d": {"electrons_per_atom": 9.0, "centre_eV": -1.63, "lower_mark_eV": -3.6, "upper_mark_eV": -0.7}, "Cu 3d": {"electrons_per_atom": 9.7, "centre_eV": -3.4, "lower_mark_eV": -4.7, "upper_mark_eV": -2.1}, "Ga 4s": {"electrons_per_atom": 1.3, "centre_eV": -7.39, "lower_mark_eV": -10.0, "upper_mark_eV": -1.7}, "Ga 4p": {"electrons_per_atom": 2.8, "centre_eV": -4.15, "lower_mark_eV": -7.5, "upper_mark_eV": -0.8}}, "states_at_the_fermi_level_per_eV_per_atom": 0.37, "mean_states_per_eV_per_atom_in_ranges_from_the_fermi_level": {"−1.5 to 0 eV": 0.74, "−0.3 to 0 eV": 0.4, "0 to 0.3 eV": 0.35, "0 to 1.5 eV": 0.25}, "shares_at_the_fermi_level_percent": {"Ga 4p": 27, "Ni 3d": 22, "Cu 3d": 18, "Ga 4s": 8, "the rest": 26}, "states_at_the_fermi_level_per_eV_per_atom_of_its_element": {"Ni 3d": 0.63, "Cu 3d": 0.11, "Ga 4s": 0.11, "Ga 4p": 0.39}}, "structure": {"cell": {"a": 3.572, "c": 7.484}, "sites": [["Ni", "1a", 0, 0, 0], ["Cu", "1d", 0.5, 0.5, 0.5], ["Cu", "4i", 0, 0.5, 0.2491], ["Ga", "1b", 0, 0, 0.5], ["Ga", "1c", 0.5, 0.5, 0]], "relaxed_in": "r²SCAN", "starting_structure": "a calculated one from the Open Quantum Materials Database"}, "ground_state": {"method": "r²SCAN", "program": "our DFT code", "energy_above_hull_meV_per_atom": 40, "magnetic_order": "none"}, "notes_on_the_results": {"notes": ["Within 1.5 eV of the Fermi level the density of states, per eV and atom and averaged over about 0.1 eV, is highest (1.44) at the lower end of that range. Within 1.5 eV of the Fermi level it is lowest (0.18) at +1.10 eV.", "The remaining notes are on the crystal's structure and ground state.", "The crystal's relaxation moved far from the starting structure.", "Another structure of this formula, one from Alexandria in space group Pbam, lies 12 meV per atom below the crystal."]}, "run_times": {"this_property": ["Our DFT code, r²SCAN single point with density of states (8 atoms, 500 k-points, 2,916-point k-mesh for the density of states): 80 s on 4 vCPUs (Intel Xeon)."]}}